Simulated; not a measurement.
{"property": "adsorption energy", "adsorbate": "EtOH", "adsorbate_name": "ethanol", "adsorbate_formula": "C2H6O", "surface": "bare anatase TiO₂(001)", "series": ["Adsorption of water and the alcohols, ROH, on bare anatase TiO₂(001), changing the group R", "Adsorption of EtOH on bare TiO₂ and SrTiO₃, changing the form and face", "Adsorption of EtOH on anatase TiO₂(001), changing how the surface is ended"], "definition": "The energy of the slab with one adsorbate, less those of the relaxed clean slab and the free adsorbate, so that a negative one means binding. It has no zero-point, thermal or spin–orbit term.", "method": "Plane-wave PAW DFT, with a dipole correction and Gaussian smearing of 0.01 eV, extrapolated to none. r²SCAN+rVV10 relaxed the slabs at a cutoff of 570 eV with a shifted 2×2 mesh. rev-vdW-DF2, RPBE-D3, HSE06-D3 and ωB97M-V are self-consistent single points on those structures, at 510 eV (570 for ωB97M-V). D3 is the dftd3 library's, with zero damping for RPBE and Becke–Johnson damping for HSE06. The free adsorbate is in a box, at Γ, relaxed from a conformer that the learned potential OrbMol chose. The DFT code's cutoffs are the middle of a smooth edge, and its single points have its search for lower electronic states. The slab's runs have no spin, and that with the adsorbate was tested for a magnetic state.", "slab": "The slab was cut from the bulk crystal, with 4 trilayers, of which the lowest 2 are held. Its back is bare and relaxed. Its cell has 72 O and 36 Ti, and one adsorbate on one side, which is 0.78 per nm².", "search": "The learned potential PET-MAD with D3 proposed poses from 80 starts and 48 further moves, and a second search proposed other sites for a product. DFT took a few steps in 13 trials, and went on to relax 6. The search was for the whole molecule, and didn't look for its reactions, whose products may lie much lower. Starts were put in contact, so a barrier may lie between the gas and a structure here.", "known_errors": "Against 25 measured energies of small molecules on bare MgO, TiO₂ and ZnO, r²SCAN+rVV10 passed our check. It missed them by 0.12 eV on average (20% of their mean), always binding too strongly, and changes between like cases by 0.08 eV (23%). The other methods' errors in the energies were 9% in rev-vdW-DF2, 17% in RPBE-D3, 24% in HSE06-D3 and 19% in ωB97M-V. In 76 adsorptions of molecules on silicon and, less often, its oxide and nitride, mostly weak ones, the mean differences from our values corrected to CCSD(T) were 8% (0.05 eV) for r²SCAN+rVV10, 10% for rev-vdW-DF2, 12% for ωB97M-V, 15% for RPBE-D3 and 17% for HSE06-D3. In 70 random cases, two searches that were at least as thorough as this one differed by over 0.05 eV in five (by up to 1.2 eV, or about 50%), and in a sixth only one of them found a minimum with the molecule whole. So a lower structure is missed in a few per cent or more. In 25 cases, 1.3 to 2 times the area moved the energy by 0.02 eV on average (1%), and 0.19 at most. In 27 cases on nine crystalline faces, a slab half as thick again moved it by 0.01 eV on average (1%) and 0.08 at most, but on rutile TiO₂(110) the thickness moved it by up to 0.3 eV (12%).", "notes": ["This slab is the plain cut, which leaves out any reconstruction of the real clean face. An adsorbate can open its strained Ti–O–Ti bridges.", "The energies here count from a higher, metastable form."], "adsorption_energy_eV": {"r²SCAN+rVV10": -1.19, "rev-vdW-DF2": -1.02, "RPBE-D3": -1.04, "HSE06-D3": -1.29, "ωB97M-V": -1.26}, "agreement": "The 5 functionals agree on the sign. They span 0.27 eV, or 23% of r²SCAN+rVV10's value.", "lower_product_from_another_start": {"about": "So in r²SCAN+rVV10 the whole adsorbate is at best metastable. The barrier to this wasn't calculated and may be high, and other products may lie lower.", "binding": "It is split into C2H5O (bonded to the surface's Ti) and H (bonded to the surface's O). Within the adsorbate 1 O–H bond opened. Within the slab 1 Ti–O bond opened.", "energy_from_the_same_zero_eV": {"r²SCAN+rVV10": -2.4, "rev-vdW-DF2": -2.17, "RPBE-D3": -2.06, "HSE06-D3": -2.51, "ωB97M-V": -2.33}}, "in_r²SCAN+rVV10": {"geometry": {"about": "A bond here is a distance within 0.4 Å of the sum of two covalent radii, or 0.3 Å with H.", "binding": "Its O is bonded to 1 Ti of the surface. Within the slab 1 Ti–O bond opened.", "bonds_to_the_surface": {"adsorbate O (which had bonds to 1 C and 1 H) to surface Ti (which had bonds to 5 O)": {"ang": [2.1], "bond_index_ICOBI": [0.37]}}, "height_of_its_lowest_O_over_the_outermost_O_ang": 1.36, "its_most_changed_bonds_free_and_adsorbed_ang": {"C–O": [[1.426, 1.465]], "C–H": [[1.098, 1.085], [1.09, 1.093], [1.098, 1.096], [1.09, 1.089]]}, "angles_free_and_adsorbed_deg": {"at its bonded O": [[108.3], [108.5]]}, "largest_move_in_the_slab_but_for_H_ang": {"O": 1.27}, "shortest_distance_to_its_periodic_images_ang": 8.66}, "parts_of_the_energy_eV": {"straining_the_slab": 0.44, "straining_the_adsorbate": 0.05, "joining_the_two_in_those_shapes": -1.68}, "rVV10's_term_within_the_whole_eV": -0.18, "bader_charges_e": {"net_on_the_adsorbate's_atoms": 0.09, "at_its_closest_bonds_before_and_after": {"adsorbate O (which had bonds to 1 C and 1 H)": [-1.11, -1.14], "surface Ti (which had bonds to 5 O)": [2.29, 2.3]}}, "dipole_of_the_free_adsorbate_debye": 1.54, "shift_of_the_vacuum_level_on_adsorption_eV": -0.39, "other_relaxed_structures": [{"binding": "Its O is bonded to 1 Ti of the surface.", "closest_bonds": ["adsorbate O (which had bonds to 1 C and 1 H) to surface Ti (which had bonds to 5 O), 2.12 Å"], "energy_from_the_same_zero_eV": -1.19}], "structure": {"about": "In Å, from the slab's nearest atom, with z along the outward normal.", "cell_ang": [[11.325, 0.0, 0.0], [0.0, 11.325, 0.0], [0.0, 0.0, 29.0]], "adsorbate": ["C -0.95 1.85 3.94", "C -1.34 1.23 2.63", "O -0.18 0.60 2.00", "H -0.19 2.62 3.76", "H -0.57 1.11 4.65", "H -1.82 2.32 4.39", "H -2.11 0.45 2.74", "H -1.67 1.98 1.91", "H 0.10 -0.15 2.54"], "nearest_atoms_of_the_slab": ["Ti 0.00 0.00 0.00", "O 0.02 3.38 1.30", "O 0.03 -1.64 0.58", "O -3.74 2.38 0.51", "O -1.81 0.49 -0.36", "O 1.80 0.49 -0.34", "Ti -3.76 0.31 -0.03", "O -3.74 -1.34 0.55", "O -1.91 4.37 -0.42", "Ti 0.01 4.51 0.12", "Ti -3.76 4.05 -0.06"]}}, "orbital_levels_from_the_vacuum_eV": {"about": "A thin slab's edges differ from a thick crystal's, and may be those of either face. An empty level within 1.2 eV of the vacuum is left out.", "r²SCAN+rVV10": {"clean_slab_over_the_whole_zone": {"highest_filled": -6.82, "lowest_empty": -4.43}, "free_adsorbate": {"highest_filled": -6.51}, "clean_slab_on_the_mesh": {"highest_filled": -6.86, "lowest_empty": -4.22}, "with_the_adsorbate_on_the_mesh": {"highest_filled": -6.47, "lowest_empty": -3.83, "shares_of_those_on_the_adsorbate": [0.0, 0.0]}}, "HSE06": {"clean_slab_over_the_whole_zone": {"highest_filled": -7.5, "lowest_empty": -3.97}, "free_adsorbate": {"highest_filled": -7.46}, "clean_slab_on_the_mesh": {"highest_filled": -7.55, "lowest_empty": -3.75}, "with_the_adsorbate_on_the_mesh": {"highest_filled": -7.18, "lowest_empty": -3.38, "shares_of_those_on_the_adsorbate": [0.0, 0.0]}}}, "runs_below": "They are those on the slab with its adsorbate, and any that ran out of memory. The references' had like inputs, and are left out with their warnings. The first steps were stopped after six on purpose, which the DFT code can call a failure.", "run_times": ["search for poses with the learned potential PET-MAD-S 1.6.0 and D3 (117 atoms): 1,148 s on 16 vCPUs (AMD EPYC).", "r²SCAN+rVV10 first steps from several poses in the DFT code, 4 runs (117 atoms): 437 to 1,415 s each on 8 vCPUs (AMD EPYC, Intel Xeon).", "r²SCAN+rVV10 relaxation, 6 runs (117 atoms): 321 to 1,161 s each on 8 vCPUs (AMD EPYC, Intel Xeon).", "relaxations with a learned potential, and not DFT (117 atoms): 37 s on one shared H100.", "r²SCAN+rVV10 single point, 3 runs (117 atoms): 245 to 743 s each on 16 vCPUs (AMD EPYC, Intel Xeon).", "rev-vdW-DF2 and RPBE single points, 2 runs (117 atoms): 114 to 116 s each on 8 vCPUs (AMD EPYC).", "HSE06 single point, 2 runs (117 atoms): 608 to 1,420 s each on 16 vCPUs (AMD EPYC, Intel Xeon).", "run in the DFT code that needed more memory, 2 runs: 5,122 to 5,604 s each on 16 vCPUs (Intel Xeon).", "ωB97M-V single point, 2 runs (117 atoms): 1,713 to 3,974 s each on 32 vCPUs (AMD EPYC, Intel Xeon)."]}